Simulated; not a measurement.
{"formula": "SrRh2B2", "space_group": "I4/mmm", "property": "optical response and colour of a metal", "method": {"name": "r²SCAN", "program": "dft", "known_error": "In our tests on 21 metals, its reflectance near 633 nm missed the measured one by 4 percentage points in the median, but by 19 to 28 in copper, TiN and AuAl₂, and in an earlier test by 38 in VN."}, "notes": ["The spectrum is that of independent particles, without local fields or spin–orbit coupling. The free electrons' damping isn't calculated, but taken as 0.1 eV. The transitions between bands are smeared by 0.1 eV, and their lifetimes, which would smooth peaks and dips, are left out.", "A reflectance is a flat surface's at normal incidence, and the colour is that of its mirror reflection in daylight. They and ε are means over polarisations. The film is free-standing and has that mean ε, and the sunlight is AM1.5G. The sphere is far smaller than the wavelength, and a value for a range is a mean over photon energy. The dip is the lowest clear local minimum from 390 to 750 nm, and its place is only rough.", "The lowest plasmon is taken as the first energy at which ε₁ rises through zero with an ε₂ under 2, or under 5 if that zero is sharp. The strongest peak of energy loss can lie far higher. Over 8 eV ε₁ often grazes zero, so the plasmon can be many eV wide, and another zero could have counted. Its energy hasn't been tested against measurement."], "values": {"unscreened_plasma_energy_of_free_electrons_eV": 2.52, "least_unscreened_plasma_energy_over_polarisations_eV": 1.9, "polarisation_of_plasmon_and_onset": "across c", "lowest_plasmon_eV": 13.65, "interband_onset_eV": null, "reflectance_percent": {"450 nm": 35, "550 nm": 39, "633 nm": 39, "650 nm": 38}, "permittivity_at_633_nm": {"ε1": 4.4, "ε2": 12}, "dip_in_reflectance": {"wavelength_nm": 700, "reflectance_percent": 35}, "interband_ε2": {"0.5 eV": 39, "0.75 eV": 23, "1 eV": 17, "1.25 eV": 14, "1.5 eV": 10, "2 eV": 12, "3 eV": 9.1, "5 eV": 7.6}, "colour_CIELAB": {"L*": 69, "a*": 0, "b*": 5, "C*": 5}, "sunlight_absorbed_by_an_opaque_piece_percent": 57, "daylight_through_a_10_nm_film_percent": 39, "width_of_hyperbolic_range_eV": 0.0, "absorption_of_a_small_sphere_in_water_um2_per_um3": {"400 to 700 nm": 17, "700 to 1350 nm": 9.7}, "mean_interband_ε2_from_800_to_2500_nm": 19}, "structure": {"cell": {"a": 3.889, "c": 10.594}, "sites": [["Sr", "2a", 0, 0, 0], ["Rh", "4d", 0, 0.5, 0.25], ["B", "4e", 0, 0, 0.3251]], "relaxed_in": "r²SCAN", "starting_structure": "a calculated one from the Alexandria database"}, "ground_state": {"method": "r²SCAN", "program": "dft", "energy_above_hull_meV_per_atom": 32, "magnetic_order": "none"}, "notes_on_the_results": {"notes": ["The free electrons' plasma energy is 2.52 eV (2.8 across c and 1.9 along c). The plasmon is given for light polarised across c, where the crystal conducts best. That polarisation's ε₁ first rises through zero at 1.44 eV, but with an ε₂ of 14 that is too damped to count as a plasmon. The lowest zero that is sharp, or has little loss, is the plasmon at 13.65 eV.", "For light polarised across c, the ε₂ of the transitions between bands is already over 1 at 0.3 eV, the lowest energy that is looked at, so no onset is given. A clear window, in which it stays under 1 just above the plasmon, is looked for only where the plasmon lies under 5 eV.", "At 633 nm, by axis, ε is 3.5 + 16i across c and 6.1 + 4.5i along c. Depending on the polarisation, it reflects 47% across c and 24% along c, a contrast of 23 points.", "Between 0.5 and 5 eV, a small sphere of it in water absorbs with its most prominent peak at 4.61 eV, where its cross-section for each volume is 53 μm² per μm³ and ε is −0.06 + 6.4i for the polarisation that absorbs most. The sphere's plasmon needs ε₁ near −3.5 and a small ε₂.", "From 5.04 eV to 5.61 eV, ε₁ is negative for one polarisation and positive for another, and that is the widest of several such stretches. But to count as hyperbolic it has to be larger in size than ε₂ in both, and no such range is 0.05 eV wide. Within that stretch it comes nearest at 5.16 eV, where ε is −0.58 + 7.1i across c and 2.3 + 4.5i along c.", "The remaining notes are on the crystal's structure and ground state.", "The crystal lies 32 meV per atom above another structure of this formula, a measured one (COD 7209441) in space group Fddd."]}, "run_times": {"this_property": ["r²SCAN single point with independent-particle optics (5 atoms, 800 k-points, 400-point k-mesh for the optics, 66 bands, k·p interpolation between the k-points): 28 s on 4 vCPUs (AMD EPYC)."]}}